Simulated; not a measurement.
{"formula": "ScCu", "space_group": "Pnma", "property": "optical response and colour of a metal", "method": {"name": "r²SCAN", "program": "dft", "known_error": "In our tests on 21 metals, its reflectance near 633 nm missed the measured one by 4 percentage points in the median, but by 19 to 28 in copper, TiN and AuAl₂, and in an earlier test by 38 in VN."}, "notes": ["The spectrum is that of independent particles, without local fields or spin–orbit coupling. The free electrons' damping isn't calculated, but taken as 0.1 eV. The transitions between bands are smeared by 0.1 eV, and their lifetimes, which would smooth peaks and dips, are left out.", "A reflectance is a flat surface's at normal incidence, and the colour is that of its mirror reflection in daylight. They and ε are means over polarisations. The film is free-standing and has that mean ε, and the sunlight is AM1.5G. The sphere is far smaller than the wavelength, and a value for a range is a mean over photon energy.", "r²SCAN puts the filled d bands of Cu too high, so any transitions from them begin too low, in a true metal by some tenths of an eV.", "The lowest plasmon is taken as the first energy at which ε₁ rises through zero with an ε₂ under 2, or under 5 if that zero is sharp. The strongest peak of energy loss can lie far higher. Over 8 eV ε₁ often grazes zero, so the plasmon can be many eV wide, and another zero could have counted. Its energy hasn't been tested against measurement."], "structure": {"cell": {"a": 6.532, "b": 4.316, "c": 5.002}, "sites": [["Sc", "4c", 0.1863, 0.25, 0.1525], ["Cu", "4c", 0.0293, 0.25, 0.6413]], "relaxed_in": "r²SCAN", "starting_structure": "a calculated one from the Alexandria database"}, "values": {"unscreened_plasma_energy_of_free_electrons_eV": 3.24, "least_unscreened_plasma_energy_over_polarisations_eV": 2.36, "polarisation_of_plasmon_and_onset": "along a", "lowest_plasmon_eV": 12.83, "interband_onset_eV": null, "reflectance_percent": {"450 nm": 48, "550 nm": 48, "633 nm": 51, "650 nm": 52}, "permittivity_at_633_nm": {"ε1": -4.3, "ε2": 12}, "interband_ε2": {"0.5 eV": 68, "0.75 eV": 53, "1 eV": 37, "1.25 eV": 30, "1.5 eV": 20, "2 eV": 12, "3 eV": 9.2, "5 eV": 7.4}, "plasmonic_quality_−ε1/ε2_at_633_nm": 0.36, "colour_CIELAB": {"L*": 75, "a*": 3, "b*": 1, "C*": 3}, "sunlight_absorbed_by_an_opaque_piece_percent": 41, "daylight_through_a_10_nm_film_percent": 37, "width_of_hyperbolic_range_eV": 0.0, "absorption_of_a_small_sphere_in_water_um2_per_um3": {"400 to 700 nm": 22, "700 to 1350 nm": 7.0}, "mean_interband_ε2_from_800_to_2500_nm": 40}, "ground_state": {"method": "r²SCAN", "program": "dft", "energy_above_hull_meV_per_atom": 26, "magnetic_order": "none"}, "notes_on_the_results": {"notes": ["The free electrons' plasma energy is 3.24 eV (3.7 along a, 3.4 along b and 2.4 along c). The plasmon is given for light polarised along a, where the crystal conducts best. That polarisation's ε₁ first rises through zero at 3.06 eV, but with an ε₂ of 6.0 that is too damped to count as a plasmon. The lowest zero that is sharp, or has little loss, is the plasmon at 12.83 eV.", "For light polarised along a, the ε₂ of the transitions between bands is already over 1 at 0.3 eV, the lowest energy that is looked at, so no onset is given. A clear window, in which it stays under 1 just above the plasmon, is looked for only where the plasmon lies under 5 eV.", "At 633 nm, by axis, ε is −8.0 + 12i along a, 2.6 + 6.9i along b and −7.5 + 17i along c. Depending on the polarisation, it reflects 62% along a, 31% along b and 61% along c, a contrast of 32 points by the unrounded values.", "The absorption of a small sphere of it in water has no strong, clear peak between 0.5 and 5 eV, but rises to 60 μm² per μm³ by 5 eV. The sphere's plasmon needs ε₁ near −3.5 and a small ε₂.", "From 1.81 eV to 3.41 eV, ε₁ is negative for one polarisation and positive for another, and that is the widest of several such stretches. But to count as hyperbolic it has to be larger in size than ε₂ in both, and no such range is 0.05 eV wide. Within that stretch it comes nearest at 2.14 eV, where ε is −5.8 + 10i along a, 4.6 + 8.0i along b and −6.6 + 15i along c.", "The remaining notes are on the crystal's structure and ground state.", "The crystal lies 26 meV per atom above another structure of this formula, a measured one (COD 1523972) in space group Pm-3m."]}, "run_times": {"this_property": ["r²SCAN single point with independent-particle optics (8 atoms, 420 k-points, 210-point k-mesh for the optics, 124 bands, k·p interpolation between the k-points): 2.0 min on 4 vCPUs (Intel Xeon)."]}}